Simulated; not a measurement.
{"material": "amorphous HfSiO₄ on 4H-SiC", "family": "amorphous insulators on GaN and silicon carbide", "design": {"channel": "4H-SiC", "host": "Hf", "guest": "Si", "share": 0.5, "nitrogen": 0}, "what": "one periodic stack of amorphous HfSiO₄ and 4H-SiC(0001), with two interfaces", "formula": "Hf17C120H24O80Si137", "method": "Quenched from the melt with the learned potential PET-MAD, and partly relaxed in r²SCAN with the channel's inner planes held. The barriers use this stack's line-up, HSE06 edges for the channel, and dielectric-dependent PBE0 edges for the vibrating glass. The channel is two mirrored halves, whose backs are capped with hydrogen and face each other across a gap.", "check_against_measurements": {"summary": "Barriers for holes were compared with 18 photoemission values from three groups, mostly of simple oxides on GaN. A change of insulator within one group's values was 0.63 eV off, against 1.03 eV for predicting no change, but among the metal oxides alone it was hardly better than predicting no change. Barriers for electrons failed the same check (1.6 eV off, no better than no change), and oxynitrides, the interface's own dipole and the other properties are unchecked.", "properties": {"barrier for holes": {"bar": "missed, with an error in a change of 0.63 eV, where 0.5 was allowed and predicting no change gives 1.03", "least_change_taken_as_resolved": "0.65 eV"}}, "failed": {"barrier for electrons": "an error in a change of 1.63 eV, against a bar of 0.50 and 1.60 for predicting no change"}}, "known_limit": "Against 12 measured cases on GaN and SiC, ten of this method's conduction edges were within about 0.8 eV, as often high as low. MgO's was about 3 eV too low, and that of an oxide of Al and Ti 1.5 eV too high. So a change in the barrier for electrons between insulators was no better than predicting none.", "caveats": ["By our own rule, a cell is partly crystallised if its cations' strongest Bragg peak is over half a perfect crystal's. Glassy ones have 0.15 to 0.4 of it, and some lie between.", "The hybrid's gaps of these glasses can miss those of real films by about 2 eV either way. Silica's is 9.9 eV against a measured 8.9 (Afanas'ev and Stesmans, 2000), and MgO's barriers on GaN are 2.3 eV for holes and 0.1 for electrons, against a measured 1.2 and 2.8 (Supardan and colleagues, 2019)."], "against_photoemission": "This very pair wasn't compared. In the check's Al₂Hf₂O₇ on 4H-SiC, the insulator's conduction edge over the channel's valence edge is 0.24 eV below one group's measured value, and the barrier for holes is 1.01 eV above one group's measured value. In the check's HfO₂ on 4H-SiC, the insulator's conduction edge over the channel's valence edge is 0.23 eV above one group's measured value, and the barrier for holes is 0.57 eV above one group's measured value. In the check's SiO₂ on 4H-SiC, the insulator's conduction edge over the channel's valence edge is 0.13 eV above one group's measured value, and the barrier for holes is 0.88 eV above one group's measured value. This design may miss by another amount.", "quench_ps": 13.8, "partly_crystallised": false, "strongest_bragg_peak_of_the_cations": 0.273, "barriers_ev": {"electrons": 1.846, "holes": 2.577}, "r2scan_gap_at_one_k_point_ev": 2.337, "largest_force_left_ev_angstrom": 0.102, "structure_from_learned_potential": {"lattice_angstrom": [[9.228, 5.328, 0.0], [-9.228, 5.328, 0.0], [0.0, 0.0, 44.235]], "sites_fractional": [["Si", 0.9999, 0.5018, 0.618], ["Si", 0.165, 0.8331, 0.6192], ["Si", 0.003, 0.0047, 0.6198], ["Si", 0.1691, 0.3398, 0.6187], ["Si", 0.3333, 0.6684, 0.619], ["Si", 0.3365, 0.1717, 0.6201], ["Si", 0.4965, 0.5025, 0.6197], ["Si", 0.6669, 0.8399, 0.6204], ["Si", 0.5027, 0.0111, 0.6208], ["Si", 0.667, 0.3377, 0.6183], ["Si", 0.8345, 0.6689, 0.6187], ["Si", 0.8365, 0.174, 0.6189], ["C", 0.1676, 0.6688, 0.6048], ["C", 0.3322, 0.002, 0.6063], ["C", 0.1694, 0.1715, 0.6062], ["C", 0.3344, 0.5041, 0.6038], ["C", 0.5001, 0.8399, 0.6069], ["C", 0.5, 0.338, 0.605], ["C", 0.6665, 0.6705, 0.607], ["C", 0.8348, 0.0038, 0.6061], ["C", 0.6686, 0.1711, 0.6047], ["C", 0.8334, 0.5024, 0.6045], ["C", 0.0004, 0.8368, 0.6051], ["C", 0.0028, 0.3377, 0.6046], ["Si", 0.167, 0.667, 0.5623], ["Si", 0.333, 0.0001, 0.563], ["Si", 0.1675, 0.1675, 0.5629], ["Si", 0.3334, 0.5004, 0.562], ["Si", 0.5, 0.8349, 0.5632], ["Si", 0.4996, 0.3342, 0.5625], ["Si", 0.6664, 0.6672, 0.5631], ["Si", 0.8333, 0.0003, 0.5629], ["Si", 0.6668, 0.1671, 0.5624], ["Si", 0.8331, 0.5001, 0.5621], ["Si", 0.0002, 0.8341, 0.5625], ["Si", 0.0006, 0.3342, 0.5622], ["C", 0.1667, 0.5, 0.5485], ["C", 0.3333, 0.8333, 0.5485], ["C", 0.1667, 1.0, 0.5485], ["C", 0.3333, 0.3333, 0.5485], ["C", 0.5, 0.6667, 0.5485], ["C", 0.5, 0.1667, 0.5485], ["C", 0.6667, 0.5, 0.5485], ["C", 0.8333, 0.8333, 0.5485], ["C", 0.6667, 1.0, 0.5485], ["C", 0.8333, 0.3333, 0.5485], ["C", 0.0, 0.6667, 0.5485], ["C", 0.0, 0.1667, 0.5485], ["Si", 0.1667, 0.5, 0.5057], ["Si", 0.3333, 0.8333, 0.5057], ["Si", 0.1667, 1.0, 0.5057], ["Si", 0.3333, 0.3333, 0.5057], ["Si", 0.5, 0.6667, 0.5057], ["Si", 0.5, 0.1667, 0.5057], ["Si", 0.6667, 0.5, 0.5057], ["Si", 0.8333, 0.8333, 0.5057], ["Si", 0.6667, 1.0, 0.5057], ["Si", 0.8333, 0.3333, 0.5057], ["Si", 0.0, 0.6667, 0.5057], ["Si", 0.0, 0.1667, 0.5057], ["C", 0.1667, 0.6667, 0.4914], ["C", 0.3333, 0.0, 0.4914], ["C", 0.1667, 0.1667, 0.4914], ["C", 0.3333, 0.5, 0.4914], ["C", 0.5, 0.8333, 0.4914], ["C", 0.5, 0.3333, 0.4914], ["C", 0.6667, 0.6667, 0.4914], ["C", 0.8333, 0.0, 0.4914], ["C", 0.6667, 0.1667, 0.4914], ["C", 0.8333, 0.5, 0.4914], ["C", 0.0, 0.8333, 0.4914], ["C", 0.0, 0.3333, 0.4914], ["Si", 0.1667, 0.6667, 0.4487], ["Si", 0.3333, 0.0, 0.4487], ["Si", 0.1667, 0.1667, 0.4487], ["Si", 0.3333, 0.5, 0.4487], ["Si", 0.5, 0.8333, 0.4487], ["Si", 0.5, 0.3333, 0.4487], ["Si", 0.6667, 0.6667, 0.4487], ["Si", 0.8333, 0.0, 0.4487], ["Si", 0.6667, 0.1667, 0.4487], ["Si", 0.8333, 0.5, 0.4487], ["Si", 0.0, 0.8333, 0.4487], ["Si", 0.0, 0.3333, 0.4487], ["C", 1.0, 0.5, 0.4346], ["C", 0.1667, 0.8333, 0.4346], ["C", 0.0, 0.0, 0.4346], ["C", 0.1667, 0.3333, 0.4346], ["C", 0.3333, 0.6667, 0.4346], ["C", 0.3333, 0.1667, 0.4346], ["C", 0.5, 0.5, 0.4346], ["C", 0.6667, 0.8333, 0.4346], ["C", 0.5, 1.0, 0.4346], ["C", 0.6667, 0.3333, 0.4346], ["C", 0.8333, 0.6667, 0.4346], ["C", 0.8333, 0.1667, 0.4346], ["Si", 1.0, 0.5, 0.3918], ["Si", 0.1667, 0.8333, 0.3918], ["Si", 0.0, 0.0, 0.3918], ["Si", 0.1667, 0.3333, 0.3918], ["Si", 0.3333, 0.6667, 0.3918], ["Si", 0.3333, 0.1667, 0.3918], ["Si", 0.5, 0.5, 0.3918], ["Si", 0.6667, 0.8333, 0.3918], ["Si", 0.5, 1.0, 0.3918], ["Si", 0.6667, 0.3333, 0.3918], ["Si", 0.8333, 0.6667, 0.3918], ["Si", 0.8333, 0.1667, 0.3918], ["C", 0.1667, 0.6667, 0.3776], ["C", 0.3333, 0.0, 0.3776], ["C", 0.1667, 0.1667, 0.3776], ["C", 0.3333, 0.5, 0.3776], ["C", 0.5, 0.8333, 0.3776], ["C", 0.5, 0.3333, 0.3776], ["C", 0.6667, 0.6667, 0.3776], ["C", 0.8333, 0.0, 0.3776], ["C", 0.6667, 0.1667, 0.3776], ["C", 0.8333, 0.5, 0.3776], ["C", 0.0, 0.8333, 0.3776], ["C", 0.0, 0.3333, 0.3776], ["H", 0.1667, 0.6667, 0.3534], ["H", 0.3333, 0.0, 0.3534], ["H", 0.1667, 0.1667, 0.3534], ["H", 0.3333, 0.5, 0.3534], ["H", 0.5, 0.8333, 0.3534], ["H", 0.5, 0.3333, 0.3534], ["H", 0.6667, 0.6667, 0.3534], ["H", 0.8333, 0.0, 0.3534], ["H", 0.6667, 0.1667, 0.3534], ["H", 0.8333, 0.5, 0.3534], ["H", 0.0, 0.8333, 0.3534], ["H", 0.0, 0.3333, 0.3534], ["Si", 0.9958, 0.4977, 0.0016], ["Si", 0.1595, 0.8296, 0.9997], ["Si", 0.9958, 0.9968, 0.9989], ["Si", 0.1704, 0.3346, 0.001], ["Si", 0.3309, 0.6693, 0.001], ["Si", 0.3337, 0.1557, 0.9964], ["Si", 0.4978, 0.4997, 0.9958], ["Si", 0.6649, 0.8353, 0.0001], ["Si", 0.5031, 0.0016, 0.0005], ["Si", 0.6651, 0.3306, 0.0008], ["Si", 0.8311, 0.6647, 0.9996], ["Si", 0.8384, 0.1707, 0.0004], ["C", 0.1622, 0.6653, 0.0146], ["C", 0.3318, 0.9948, 0.0138], ["C", 0.1681, 0.1628, 0.0118], ["C", 0.336, 0.5026, 0.0136], ["C", 0.4995, 0.8342, 0.0146], ["C", 0.4951, 0.3301, 0.0118], ["C", 0.6639, 0.6652, 0.0124], ["C", 0.8337, 0.0015, 0.0142], ["C", 0.6696, 0.1668, 0.0146], ["C", 0.8305, 0.4994, 0.015], ["C", 0.9955, 0.832, 0.0143], ["C", 0.0025, 0.3344, 0.0151], ["Si", 0.1658, 0.6666, 0.0571], ["Si", 0.333, 0.9994, 0.0566], ["Si", 0.1674, 0.1655, 0.0559], ["Si", 0.3346, 0.5007, 0.0565], ["Si", 0.5, 0.8336, 0.0571], ["Si", 0.4982, 0.3327, 0.0557], ["Si", 0.6657, 0.6658, 0.056], ["Si", 0.8336, 0.0003, 0.0568], ["Si", 0.6673, 0.1666, 0.0571], ["Si", 0.8328, 0.5002, 0.0572], ["Si", 0.999, 0.8332, 0.0568], ["Si", 0.0003, 0.3334, 0.0574], ["C", 0.1667, 0.5, 0.071], ["C", 0.3333, 0.8333, 0.071], ["C", 0.1667, 1.0, 0.071], ["C", 0.3333, 0.3333, 0.071], ["C", 0.5, 0.6667, 0.071], ["C", 0.5, 0.1667, 0.071], ["C", 0.6667, 0.5, 0.071], ["C", 0.8333, 0.8333, 0.071], ["C", 0.6667, 1.0, 0.071], ["C", 0.8333, 0.3333, 0.071], ["C", 0.0, 0.6667, 0.071], ["C", 0.0, 0.1667, 0.071], ["Si", 0.1667, 0.5, 0.1138], ["Si", 0.3333, 0.8333, 0.1138], ["Si", 0.1667, 1.0, 0.1138], ["Si", 0.3333, 0.3333, 0.1138], ["Si", 0.5, 0.6667, 0.1138], ["Si", 0.5, 0.1667, 0.1138], ["Si", 0.6667, 0.5, 0.1138], ["Si", 0.8333, 0.8333, 0.1138], ["Si", 0.6667, 1.0, 0.1138], ["Si", 0.8333, 0.3333, 0.1138], ["Si", 0.0, 0.6667, 0.1138], ["Si", 0.0, 0.1667, 0.1138], ["C", 0.1667, 0.6667, 0.1281], ["C", 0.3333, 0.0, 0.1281], ["C", 0.1667, 0.1667, 0.1281], ["C", 0.3333, 0.5, 0.1281], ["C", 0.5, 0.8333, 0.1281], ["C", 0.5, 0.3333, 0.1281], ["C", 0.6667, 0.6667, 0.1281], ["C", 0.8333, 0.0, 0.1281], ["C", 0.6667, 0.1667, 0.1281], ["C", 0.8333, 0.5, 0.1281], ["C", 0.0, 0.8333, 0.1281], ["C", 0.0, 0.3333, 0.1281], ["Si", 0.1667, 0.6667, 0.1708], ["Si", 0.3333, 0.0, 0.1708], ["Si", 0.1667, 0.1667, 0.1708], ["Si", 0.3333, 0.5, 0.1708], ["Si", 0.5, 0.8333, 0.1708], ["Si", 0.5, 0.3333, 0.1708], ["Si", 0.6667, 0.6667, 0.1708], ["Si", 0.8333, 0.0, 0.1708], ["Si", 0.6667, 0.1667, 0.1708], ["Si", 0.8333, 0.5, 0.1708], ["Si", 0.0, 0.8333, 0.1708], ["Si", 0.0, 0.3333, 0.1708], ["C", 1.0, 0.5, 0.1849], ["C", 0.1667, 0.8333, 0.1849], ["C", 0.0, 0.0, 0.1849], ["C", 0.1667, 0.3333, 0.1849], ["C", 0.3333, 0.6667, 0.1849], ["C", 0.3333, 0.1667, 0.1849], ["C", 0.5, 0.5, 0.1849], ["C", 0.6667, 0.8333, 0.1849], ["C", 0.5, 1.0, 0.1849], ["C", 0.6667, 0.3333, 0.1849], ["C", 0.8333, 0.6667, 0.1849], ["C", 0.8333, 0.1667, 0.1849], ["Si", 1.0, 0.5, 0.2277], ["Si", 0.1667, 0.8333, 0.2277], ["Si", 0.0, 0.0, 0.2277], ["Si", 0.1667, 0.3333, 0.2277], ["Si", 0.3333, 0.6667, 0.2277], ["Si", 0.3333, 0.1667, 0.2277], ["Si", 0.5, 0.5, 0.2277], ["Si", 0.6667, 0.8333, 0.2277], ["Si", 0.5, 1.0, 0.2277], ["Si", 0.6667, 0.3333, 0.2277], ["Si", 0.8333, 0.6667, 0.2277], ["Si", 0.8333, 0.1667, 0.2277], ["C", 0.1667, 0.6667, 0.2419], ["C", 0.3333, 0.0, 0.2419], ["C", 0.1667, 0.1667, 0.2419], ["C", 0.3333, 0.5, 0.2419], ["C", 0.5, 0.8333, 0.2419], ["C", 0.5, 0.3333, 0.2419], ["C", 0.6667, 0.6667, 0.2419], ["C", 0.8333, 0.0, 0.2419], ["C", 0.6667, 0.1667, 0.2419], ["C", 0.8333, 0.5, 0.2419], ["C", 0.0, 0.8333, 0.2419], ["C", 0.0, 0.3333, 0.2419], ["H", 0.1667, 0.6667, 0.2661], ["H", 0.3333, 0.0, 0.2661], ["H", 0.1667, 0.1667, 0.2661], ["H", 0.3333, 0.5, 0.2661], ["H", 0.5, 0.8333, 0.2661], ["H", 0.5, 0.3333, 0.2661], ["H", 0.6667, 0.6667, 0.2661], ["H", 0.8333, 0.0, 0.2661], ["H", 0.6667, 0.1667, 0.2661], ["H", 0.8333, 0.5, 0.2661], ["H", 0.0, 0.8333, 0.2661], ["H", 0.0, 0.3333, 0.2661], ["O", 0.3364, 0.8749, 0.9232], ["Hf", 0.5317, 0.9283, 0.7427], ["Si", 0.0057, 0.0189, 0.7791], ["O", 0.1733, 0.345, 0.9644], ["Si", 0.2923, 0.82, 0.839], ["O", 0.388, 0.8882, 0.7074], ["Hf", 0.0464, 0.3694, 0.937], ["O", 0.6931, 0.5175, 0.7247], ["O", 0.1834, 0.3624, 0.6558], ["O", 0.9091, 0.3632, 0.779], ["O", 0.655, 0.2643, 0.8632], ["O", 0.5935, 0.7809, 0.7188], ["O", 0.8358, 0.6561, 0.962], ["Hf", 0.8954, 0.2469, 0.6976], ["O", 0.8447, 0.8774, 0.6997], ["O", 0.4364, 0.3218, 0.8722], ["O", 0.6505, 0.3302, 0.6552], ["O", 0.4448, 0.6897, 0.9148], ["Hf", 0.7311, 0.8398, 0.8717], ["O", 0.1372, 0.8273, 0.9634], ["O", 0.9171, 0.5084, 0.8421], ["Si", 0.2975, 0.2826, 0.7706], ["O", 0.1191, 0.9557, 0.8982], ["Hf", 0.464, 0.5127, 0.913], ["O", 0.2549, 0.949, 0.8397], ["O", 0.4703, 0.5024, 0.6567], ["O", 0.1356, 0.9842, 0.7064], ["O", 0.5661, 0.6174, 0.8741], ["O", 0.6444, 0.6545, 0.7771], ["Si", 0.114, 0.269, 0.8821], ["O", 0.0183, 0.156, 0.7066], ["O", 0.4051, 0.5961, 0.8206], ["Hf", 0.0931, 0.9747, 0.8548], ["O", 0.9489, 0.6478, 0.9078], ["O", 0.8259, 0.8477, 0.9123], ["O", 0.3185, 0.5006, 0.7066], ["O", 0.1395, 0.8021, 0.6562], ["O", 0.9373, 0.1229, 0.7845], ["O", 0.6617, 0.5101, 0.8257], ["Hf", 0.8086, 0.7241, 0.8084], ["O", 0.0148, 0.0133, 0.6563], ["O", 0.2223, 0.376, 0.7608], ["Hf", 0.0289, 0.5523, 0.8795], ["O", 0.5219, 0.2214, 0.7078], ["O", 0.697, 0.0091, 0.899], ["O", 0.0336, 0.3516, 0.8661], ["O", 0.3236, 0.6839, 0.965], ["O", 0.673, 0.8053, 0.825], ["O", 0.861, 0.589, 0.7858], ["Si", 0.5113, 0.1933, 0.6719], ["O", 0.8532, 0.1959, 0.6549], ["Si", 0.219, 0.4836, 0.7363], ["Si", 0.0153, 0.0161, 0.6931], ["Si", 0.7005, 0.893, 0.6921], ["O", 0.5161, 0.0206, 0.9635], ["Si", 0.2373, 0.7374, 0.7733], ["O", 0.8622, 0.1832, 0.9627], ["O", 0.4228, 0.3235, 0.7457], ["O", 0.3298, 0.6469, 0.656], ["O", 0.8577, 0.0427, 0.8549], ["O", 0.4944, 0.5032, 0.9586], ["O", 0.66, 0.8477, 0.6574], ["O", 0.8796, 0.7908, 0.8542], ["Hf", 0.0048, 0.8359, 0.9316], ["O", 0.3342, 0.9062, 0.7612], ["O", 0.511, 0.0493, 0.6572], ["O", 0.1533, 0.1839, 0.858], ["Si", 0.5101, 0.7668, 0.8144], ["Hf", 0.7677, 0.402, 0.8127], ["O", 0.6303, 0.4325, 0.9095], ["Si", 0.5779, 0.3451, 0.7357], ["Hf", 0.8047, 1.0, 0.9357], ["Si", 0.3269, 0.5036, 0.6706], ["O", 0.9, 0.873, 0.7592], ["O", 0.338, 0.1204, 0.9592], ["Hf", 0.4637, 0.4584, 0.8371], ["O", 0.6659, 0.8558, 0.9637], ["O", 0.3621, 0.1797, 0.657], ["Hf", 0.2017, 0.8532, 0.7205], ["O", 0.4846, 0.1453, 0.9102], ["O", 0.0047, 0.934, 0.8095], ["O", 0.2505, 0.3869, 0.9022], ["O", 0.8527, 0.6623, 0.6556], ["O", 0.0057, 0.6666, 0.7049], ["O", 0.164, 0.5752, 0.9183], ["O", 0.8003, 0.3493, 0.7126], ["Si", 0.4115, 0.0387, 0.9389], ["O", 0.4632, 0.8636, 0.8362], ["O", 0.7119, 0.0408, 0.7042], ["Si", 0.992, 0.6557, 0.6691], ["Si", 0.3216, 0.7163, 0.9294], ["O", 0.7708, 0.1996, 0.8203], ["Hf", 0.8968, 0.4903, 0.7454], ["Si", 0.8274, 0.1859, 0.7864], ["O", 0.5151, 0.821, 0.7802], ["Si", 0.5519, 0.2843, 0.8877], ["O", 0.0897, 0.7006, 0.7552], ["O", 0.1688, 0.1131, 0.7665], ["O", 0.2862, 0.6406, 0.7527], ["O", 0.214, 0.7125, 0.8665], ["O", 0.994, 0.5138, 0.6553], ["O", 0.6704, 0.3294, 0.9644], ["Hf", 0.8056, 0.1846, 0.8693], ["O", 0.9774, 0.4814, 0.9643], ["O", 0.8742, 0.3656, 0.9085], ["O", 0.9772, 0.9822, 0.9613], ["O", 0.3602, 0.3146, 0.8043], ["Hf", 0.8021, 0.4776, 0.936], ["O", 0.9909, 0.1838, 0.9095], ["O", 0.6659, 0.3383, 0.7648], ["Hf", 0.7239, 0.7104, 0.7387], ["O", 0.6988, 0.098, 0.7624], ["O", 0.2191, 0.7187, 0.8086], ["O", 0.056, 0.4324, 0.7245]]}, "structure_after_r2scan": {"lattice_angstrom": [[9.228, 5.328, 0.0], [-9.228, 5.328, 0.0], [0.0, 0.0, 44.235]], "sites_fractional": [["Si", 0.9996, 0.5002, 0.6182], ["Si", 0.165, 0.8317, 0.6194], ["Si", 0.0033, 0.0034, 0.62], ["Si", 0.1686, 0.3379, 0.6188], ["Si", 0.333, 0.6667, 0.6192], ["Si", 0.3367, 0.1702, 0.6203], ["Si", 0.4969, 0.501, 0.6197], ["Si", 0.667, 0.838, 0.6207], ["Si", 0.5025, 0.0088, 0.6208], ["Si", 0.667, 0.336, 0.6185], ["Si", 0.8346, 0.6676, 0.619], ["Si", 0.8363, 0.1721, 0.6191], ["C", 0.1676, 0.6675, 0.605], ["C", 0.3319, 0.0004, 0.6063], ["C", 0.1694, 0.1701, 0.6063], ["C", 0.3342, 0.5025, 0.6039], ["C", 0.5001, 0.838, 0.6072], ["C", 0.5003, 0.3368, 0.6051], ["C", 0.6668, 0.6693, 0.6072], ["C", 0.8348, 0.0022, 0.6063], ["C", 0.6687, 0.1697, 0.6049], ["C", 0.8331, 0.501, 0.6046], ["C", 0.0004, 0.8357, 0.6053], ["C", 0.0024, 0.3363, 0.6048], ["Si", 0.167, 0.6667, 0.5624], ["Si", 0.3328, 0.9997, 0.5631], ["Si", 0.1676, 0.1674, 0.563], ["Si", 0.3333, 0.5001, 0.5621], ["Si", 0.4999, 0.8346, 0.5633], ["Si", 0.4996, 0.334, 0.5626], ["Si", 0.6666, 0.667, 0.5632], ["Si", 0.8333, 0.0, 0.5631], ["Si", 0.6669, 0.1669, 0.5626], ["Si", 0.8329, 0.4997, 0.5623], ["Si", 0.0001, 0.8339, 0.5627], ["Si", 0.0006, 0.3341, 0.5623], ["C", 0.1667, 0.5, 0.5485], ["C", 0.3333, 0.8333, 0.5485], ["C", 0.1667, 1.0, 0.5485], ["C", 0.3333, 0.3333, 0.5485], ["C", 0.5, 0.6667, 0.5485], ["C", 0.5, 0.1667, 0.5485], ["C", 0.6667, 0.5, 0.5485], ["C", 0.8333, 0.8333, 0.5485], ["C", 0.6667, 1.0, 0.5485], ["C", 0.8333, 0.3333, 0.5485], ["C", 0.0, 0.6667, 0.5485], ["C", 0.0, 0.1667, 0.5485], ["Si", 0.1667, 0.5, 0.5057], ["Si", 0.3333, 0.8333, 0.5057], ["Si", 0.1667, 1.0, 0.5057], ["Si", 0.3333, 0.3333, 0.5057], ["Si", 0.5, 0.6667, 0.5057], ["Si", 0.5, 0.1667, 0.5057], ["Si", 0.6667, 0.5, 0.5057], ["Si", 0.8333, 0.8333, 0.5057], ["Si", 0.6667, 1.0, 0.5057], ["Si", 0.8333, 0.3333, 0.5057], ["Si", 0.0, 0.6667, 0.5057], ["Si", 0.0, 0.1667, 0.5057], ["C", 0.1667, 0.6667, 0.4914], ["C", 0.3333, 0.0, 0.4914], ["C", 0.1667, 0.1667, 0.4914], ["C", 0.3333, 0.5, 0.4914], ["C", 0.5, 0.8333, 0.4914], ["C", 0.5, 0.3333, 0.4914], ["C", 0.6667, 0.6667, 0.4914], ["C", 0.8333, 0.0, 0.4914], ["C", 0.6667, 0.1667, 0.4914], ["C", 0.8333, 0.5, 0.4914], ["C", 0.0, 0.8333, 0.4914], ["C", 0.0, 0.3333, 0.4914], ["Si", 0.1667, 0.6667, 0.4487], ["Si", 0.3333, 0.0, 0.4487], ["Si", 0.1667, 0.1667, 0.4487], ["Si", 0.3333, 0.5, 0.4487], ["Si", 0.5, 0.8333, 0.4487], ["Si", 0.5, 0.3333, 0.4487], ["Si", 0.6667, 0.6667, 0.4487], ["Si", 0.8333, 0.0, 0.4487], ["Si", 0.6667, 0.1667, 0.4487], ["Si", 0.8333, 0.5, 0.4487], ["Si", 0.0, 0.8333, 0.4487], ["Si", 0.0, 0.3333, 0.4487], ["C", 1.0, 0.5, 0.4346], ["C", 0.1667, 0.8333, 0.4346], ["C", 0.0, 0.0, 0.4346], ["C", 0.1667, 0.3333, 0.4346], ["C", 0.3333, 0.6667, 0.4346], ["C", 0.3333, 0.1667, 0.4346], ["C", 0.5, 0.5, 0.4346], ["C", 0.6667, 0.8333, 0.4346], ["C", 0.5, 1.0, 0.4346], ["C", 0.6667, 0.3333, 0.4346], ["C", 0.8333, 0.6667, 0.4346], ["C", 0.8333, 0.1667, 0.4346], ["Si", 1.0, 0.5, 0.3918], ["Si", 0.1667, 0.8333, 0.3918], ["Si", 0.0, 0.0, 0.3918], ["Si", 0.1667, 0.3333, 0.3918], ["Si", 0.3333, 0.6667, 0.3918], ["Si", 0.3333, 0.1667, 0.3918], ["Si", 0.5, 0.5, 0.3918], ["Si", 0.6667, 0.8333, 0.3918], ["Si", 0.5, 1.0, 0.3918], ["Si", 0.6667, 0.3333, 0.3918], ["Si", 0.8333, 0.6667, 0.3918], ["Si", 0.8333, 0.1667, 0.3918], ["C", 0.1667, 0.6667, 0.3776], ["C", 0.3333, 0.0, 0.3776], ["C", 0.1667, 0.1667, 0.3776], ["C", 0.3333, 0.5, 0.3776], ["C", 0.5, 0.8333, 0.3776], ["C", 0.5, 0.3333, 0.3776], ["C", 0.6667, 0.6667, 0.3776], ["C", 0.8333, 0.0, 0.3776], ["C", 0.6667, 0.1667, 0.3776], ["C", 0.8333, 0.5, 0.3776], ["C", 0.0, 0.8333, 0.3776], ["C", 0.0, 0.3333, 0.3776], ["H", 0.1667, 0.6667, 0.3534], ["H", 0.3333, 0.0, 0.3534], ["H", 0.1667, 0.1667, 0.3534], ["H", 0.3333, 0.5, 0.3534], ["H", 0.5, 0.8333, 0.3534], ["H", 0.5, 0.3333, 0.3534], ["H", 0.6667, 0.6667, 0.3534], ["H", 0.8333, 0.0, 0.3534], ["H", 0.6667, 0.1667, 0.3534], ["H", 0.8333, 0.5, 0.3534], ["H", 0.0, 0.8333, 0.3534], ["H", 0.0, 0.3333, 0.3534], ["Si", 0.9957, 0.4952, 0.0017], ["Si", 0.1601, 0.8282, 0.0001], ["Si", 0.9953, 0.9944, 0.9991], ["Si", 0.17, 0.3331, 0.0013], ["Si", 0.3307, 0.6674, 0.0012], ["Si", 0.3334, 0.1541, 0.9967], ["Si", 0.4975, 0.4978, 0.9963], ["Si", 0.664, 0.8328, 0.0004], ["Si", 0.5021, 0.9994, 0.0008], ["Si", 0.6645, 0.3289, 0.001], ["Si", 0.8313, 0.6625, 0.9999], ["Si", 0.8375, 0.1679, 0.0007], ["C", 0.1621, 0.6633, 0.0146], ["C", 0.3317, 0.9936, 0.0141], ["C", 0.1676, 0.1613, 0.0118], ["C", 0.3356, 0.501, 0.0138], ["C", 0.4989, 0.8322, 0.0148], ["C", 0.4949, 0.3285, 0.012], ["C", 0.6642, 0.6636, 0.0125], ["C", 0.833, 0.9991, 0.0143], ["C", 0.669, 0.165, 0.0146], ["C", 0.8305, 0.4974, 0.015], ["C", 0.9957, 0.8303, 0.0144], ["C", 0.0019, 0.3321, 0.0153], ["Si", 0.1656, 0.6662, 0.0571], ["Si", 0.3329, 0.999, 0.0566], ["Si", 0.1673, 0.1651, 0.0559], ["Si", 0.3345, 0.5005, 0.0566], ["Si", 0.4998, 0.8333, 0.0571], ["Si", 0.4981, 0.3323, 0.0558], ["Si", 0.6658, 0.6656, 0.0561], ["Si", 0.8335, 0.9999, 0.0569], ["Si", 0.6674, 0.1663, 0.0571], ["Si", 0.8328, 0.4999, 0.0572], ["Si", 0.9988, 0.8328, 0.0568], ["Si", 0.0002, 0.3331, 0.0574], ["C", 0.1667, 0.5, 0.071], ["C", 0.3333, 0.8333, 0.071], ["C", 0.1667, 1.0, 0.071], ["C", 0.3333, 0.3333, 0.071], ["C", 0.5, 0.6667, 0.071], ["C", 0.5, 0.1667, 0.071], ["C", 0.6667, 0.5, 0.071], ["C", 0.8333, 0.8333, 0.071], ["C", 0.6667, 1.0, 0.071], ["C", 0.8333, 0.3333, 0.071], ["C", 0.0, 0.6667, 0.071], ["C", 0.0, 0.1667, 0.071], ["Si", 0.1667, 0.5, 0.1138], ["Si", 0.3333, 0.8333, 0.1138], ["Si", 0.1667, 1.0, 0.1138], ["Si", 0.3333, 0.3333, 0.1138], ["Si", 0.5, 0.6667, 0.1138], ["Si", 0.5, 0.1667, 0.1138], ["Si", 0.6667, 0.5, 0.1138], ["Si", 0.8333, 0.8333, 0.1138], ["Si", 0.6667, 1.0, 0.1138], ["Si", 0.8333, 0.3333, 0.1138], ["Si", 0.0, 0.6667, 0.1138], ["Si", 0.0, 0.1667, 0.1138], ["C", 0.1667, 0.6667, 0.1281], ["C", 0.3333, 0.0, 0.1281], ["C", 0.1667, 0.1667, 0.1281], ["C", 0.3333, 0.5, 0.1281], ["C", 0.5, 0.8333, 0.1281], ["C", 0.5, 0.3333, 0.1281], ["C", 0.6667, 0.6667, 0.1281], ["C", 0.8333, 0.0, 0.1281], ["C", 0.6667, 0.1667, 0.1281], ["C", 0.8333, 0.5, 0.1281], ["C", 0.0, 0.8333, 0.1281], ["C", 0.0, 0.3333, 0.1281], ["Si", 0.1667, 0.6667, 0.1708], ["Si", 0.3333, 0.0, 0.1708], ["Si", 0.1667, 0.1667, 0.1708], ["Si", 0.3333, 0.5, 0.1708], ["Si", 0.5, 0.8333, 0.1708], ["Si", 0.5, 0.3333, 0.1708], ["Si", 0.6667, 0.6667, 0.1708], ["Si", 0.8333, 0.0, 0.1708], ["Si", 0.6667, 0.1667, 0.1708], ["Si", 0.8333, 0.5, 0.1708], ["Si", 0.0, 0.8333, 0.1708], ["Si", 0.0, 0.3333, 0.1708], ["C", 1.0, 0.5, 0.1849], ["C", 0.1667, 0.8333, 0.1849], ["C", 0.0, 0.0, 0.1849], ["C", 0.1667, 0.3333, 0.1849], ["C", 0.3333, 0.6667, 0.1849], ["C", 0.3333, 0.1667, 0.1849], ["C", 0.5, 0.5, 0.1849], ["C", 0.6667, 0.8333, 0.1849], ["C", 0.5, 1.0, 0.1849], ["C", 0.6667, 0.3333, 0.1849], ["C", 0.8333, 0.6667, 0.1849], ["C", 0.8333, 0.1667, 0.1849], ["Si", 1.0, 0.5, 0.2277], ["Si", 0.1667, 0.8333, 0.2277], ["Si", 0.0, 0.0, 0.2277], ["Si", 0.1667, 0.3333, 0.2277], ["Si", 0.3333, 0.6667, 0.2277], ["Si", 0.3333, 0.1667, 0.2277], ["Si", 0.5, 0.5, 0.2277], ["Si", 0.6667, 0.8333, 0.2277], ["Si", 0.5, 1.0, 0.2277], ["Si", 0.6667, 0.3333, 0.2277], ["Si", 0.8333, 0.6667, 0.2277], ["Si", 0.8333, 0.1667, 0.2277], ["C", 0.1667, 0.6667, 0.2419], ["C", 0.3333, 0.0, 0.2419], ["C", 0.1667, 0.1667, 0.2419], ["C", 0.3333, 0.5, 0.2419], ["C", 0.5, 0.8333, 0.2419], ["C", 0.5, 0.3333, 0.2419], ["C", 0.6667, 0.6667, 0.2419], ["C", 0.8333, 0.0, 0.2419], ["C", 0.6667, 0.1667, 0.2419], ["C", 0.8333, 0.5, 0.2419], ["C", 0.0, 0.8333, 0.2419], ["C", 0.0, 0.3333, 0.2419], ["H", 0.1667, 0.6667, 0.2661], ["H", 0.3333, 0.0, 0.2661], ["H", 0.1667, 0.1667, 0.2661], ["H", 0.3333, 0.5, 0.2661], ["H", 0.5, 0.8333, 0.2661], ["H", 0.5, 0.3333, 0.2661], ["H", 0.6667, 0.6667, 0.2661], ["H", 0.8333, 0.0, 0.2661], ["H", 0.6667, 0.1667, 0.2661], ["H", 0.8333, 0.5, 0.2661], ["H", 0.0, 0.8333, 0.2661], ["H", 0.0, 0.3333, 0.2661], ["O", 0.335, 0.8687, 0.9234], ["Hf", 0.5355, 0.923, 0.7429], ["Si", 0.0113, 0.0121, 0.7793], ["O", 0.173, 0.3437, 0.9647], ["Si", 0.2958, 0.8143, 0.8394], ["O", 0.3902, 0.8809, 0.7076], ["Hf", 0.0448, 0.3626, 0.9371], ["O", 0.6993, 0.5104, 0.7258], ["O", 0.1832, 0.3593, 0.6561], ["O", 0.913, 0.3558, 0.7793], ["O", 0.6552, 0.256, 0.8635], ["O", 0.5974, 0.7761, 0.7192], ["O", 0.8371, 0.652, 0.9622], ["Hf", 0.8983, 0.2439, 0.6976], ["O", 0.8482, 0.8749, 0.7], ["O", 0.4366, 0.3134, 0.8718], ["O", 0.6511, 0.327, 0.6555], ["O", 0.4447, 0.6831, 0.9152], ["Hf", 0.7324, 0.8323, 0.8721], ["O", 0.1392, 0.8264, 0.9637], ["O", 0.9166, 0.4983, 0.8425], ["Si", 0.3028, 0.277, 0.7702], ["O", 0.1197, 0.9517, 0.8986], ["Hf", 0.4644, 0.507, 0.9136], ["O", 0.2597, 0.944, 0.841], ["O", 0.4712, 0.5, 0.6568], ["O", 0.1365, 0.9791, 0.7069], ["O", 0.5675, 0.6105, 0.8745], ["O", 0.6496, 0.6509, 0.7767], ["Si", 0.1157, 0.262, 0.8827], ["O", 0.0205, 0.1525, 0.7071], ["O", 0.4066, 0.5895, 0.8212], ["Hf", 0.0959, 0.9688, 0.8551], ["O", 0.9514, 0.6428, 0.9083], ["O", 0.8253, 0.8402, 0.9129], ["O", 0.3227, 0.498, 0.7065], ["O", 0.1399, 0.7999, 0.6565], ["O", 0.943, 0.116, 0.7852], ["O", 0.6647, 0.5044, 0.8262], ["Hf", 0.8119, 0.7174, 0.8086], ["O", 0.0176, 0.0111, 0.6565], ["O", 0.2257, 0.3683, 0.7602], ["Hf", 0.0294, 0.5461, 0.8797], ["O", 0.5239, 0.2135, 0.7078], ["O", 0.6981, 0.0019, 0.8989], ["O", 0.0355, 0.3453, 0.8672], ["O", 0.3238, 0.6811, 0.9652], ["O", 0.6747, 0.7963, 0.8252], ["O", 0.865, 0.5811, 0.7865], ["Si", 0.5117, 0.1891, 0.6717], ["O", 0.8529, 0.1911, 0.6552], ["Si", 0.2226, 0.478, 0.7362], ["Si", 0.0183, 0.0133, 0.6931], ["Si", 0.7029, 0.8884, 0.6923], ["O", 0.5137, 0.0163, 0.9638], ["Si", 0.2425, 0.7332, 0.7733], ["O", 0.8621, 0.1775, 0.9629], ["O", 0.4283, 0.3173, 0.7454], ["O", 0.3292, 0.6437, 0.6562], ["O", 0.8605, 0.0353, 0.8551], ["O", 0.4939, 0.4994, 0.9591], ["O", 0.6611, 0.8428, 0.6578], ["O", 0.8825, 0.7847, 0.8546], ["Hf", 0.0053, 0.8306, 0.9319], ["O", 0.338, 0.9018, 0.761], ["O", 0.5102, 0.045, 0.6573], ["O", 0.1549, 0.1775, 0.8585], ["Si", 0.512, 0.7597, 0.8147], ["Hf", 0.7668, 0.392, 0.8132], ["O", 0.6299, 0.4245, 0.9095], ["Si", 0.5838, 0.337, 0.7358], ["Hf", 0.8042, 0.9935, 0.9362], ["Si", 0.3278, 0.5007, 0.6704], ["O", 0.9051, 0.8667, 0.7593], ["O", 0.3372, 0.1167, 0.9595], ["Hf", 0.4664, 0.4523, 0.8372], ["O", 0.6647, 0.8514, 0.964], ["O", 0.3629, 0.1776, 0.6573], ["Hf", 0.2042, 0.8476, 0.7203], ["O", 0.4835, 0.1388, 0.9105], ["O", 0.0086, 0.9267, 0.8098], ["O", 0.2517, 0.3788, 0.9032], ["O", 0.8534, 0.6611, 0.656], ["O", 0.0066, 0.6627, 0.7051], ["O", 0.1642, 0.5689, 0.9187], ["O", 0.7987, 0.3375, 0.7147], ["Si", 0.4086, 0.0329, 0.9393], ["O", 0.4662, 0.8558, 0.8372], ["O", 0.715, 0.0362, 0.7045], ["Si", 0.9925, 0.6539, 0.6692], ["Si", 0.3212, 0.7105, 0.9295], ["O", 0.7743, 0.1922, 0.8205], ["Hf", 0.9016, 0.485, 0.7463], ["Si", 0.8331, 0.1793, 0.7866], ["O", 0.5151, 0.8158, 0.7808], ["Si", 0.5514, 0.2767, 0.8877], ["O", 0.094, 0.695, 0.7554], ["O", 0.1752, 0.1063, 0.7671], ["O", 0.2895, 0.633, 0.7535], ["O", 0.2151, 0.705, 0.8667], ["O", 0.9937, 0.5113, 0.6556], ["O", 0.6695, 0.3274, 0.9647], ["Hf", 0.8073, 0.1763, 0.8693], ["O", 0.9763, 0.4755, 0.9645], ["O", 0.8739, 0.3598, 0.9089], ["O", 0.9756, 0.9771, 0.9616], ["O", 0.3658, 0.3105, 0.8039], ["Hf", 0.8026, 0.4727, 0.9363], ["O", 0.991, 0.176, 0.9098], ["O", 0.6656, 0.3283, 0.766], ["Hf", 0.7293, 0.705, 0.7384], ["O", 0.7045, 0.0892, 0.7628], ["O", 0.2231, 0.7166, 0.8087], ["O", 0.0598, 0.4292, 0.7246]]}, "definitions": "The barrier for holes is the channel's valence edge less the insulator's, and that for electrons is the insulator's conduction edge less the channel's. By our own rule, the glass's valence edge passes over one filled level for every 20 anions, which in oxides usually puts it 0.2 to 0.7 eV under the highest, and with nitrogen can put it further. Its conduction edge passes over up to as many empty levels that are spread over fewer than ten atoms.", "run_times": ["r²SCAN and HSE06 on the channel's crystal (8 atoms): 8 s on 16 vCPUs (Intel Xeon).", "melt, quench and vibrations of the glass with PET-MAD, 6 runs (108 atoms): 848 to 2,033 s each on 4 vCPUs (AMD EPYC, Intel Xeon).", "r²SCAN relaxation of the glass in the DFT code, 6 runs (108 atoms): 125 to 521 s each on 16 vCPUs (AMD EPYC, Intel Xeon).", "levels of the glass in the DFT code, once with HSE06 and twice with dielectric-dependent PBE0, 6 runs (108 atoms): 339 to 556 s each on 16 vCPUs (AMD EPYC).", "melt and quench of the insulator on the channel with PET-MAD, 10 runs (282 atoms): 661 to 1,639 s each on 16 vCPUs (AMD EPYC, Intel Xeon).", "r²SCAN relaxation of the stack in the DFT code, 10 runs (378 atoms): 172 to 456 s each on 16 vCPUs (AMD EPYC, Intel Xeon)."]}